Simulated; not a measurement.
{"formula": "HgTe", "space_group": "P3_221", "property": "pair of antisites", "of": {"defect": "Hg and Te on each other's sites", "charge": 0}, "method": {"name": "r²SCAN+rVV10 supercell, relaxed in a fixed cell", "program": "dft", "known_error": "It wasn't checked against measurement; in seven tests a larger cell changed it by up to 0.34 eV, and may change it by more where the two atoms aren't neighbours or leave their sites."}, "notes": ["Two nearby atoms of unlike elements, from among Hg and Te, were exchanged in a supercell of 72 atoms that repeats every 10.3 Å, and all atoms were relaxed in the fixed cell.", "Only the neutral defect was calculated, though in a crystal with a gap a charged one may cost less.", "The values leave out spin–orbit coupling.", "The remaining notes are on the crystal's structure and ground state.", "Without spin–orbit coupling, a narrow gap in r²SCAN+rVV10 of a compound of Sb, Te, Hg or Tl can be too wide as well as too narrow."], "values": {"energy_to_exchange_two_nearby_atoms_eV": 2.04}, "structure": {"cell": {"a": 4.558, "c": 10.284}, "sites": [["Hg", "3a", 0.3374, 0, "2/3"], ["Te", "3b", 0.4695, 0, "1/6"]], "relaxed_in": "r²SCAN+rVV10", "starting_structure": "a calculated one from the Materials Project"}, "ground_state": {"method": "r²SCAN+rVV10", "program": "dft", "energy_above_hull_meV_per_atom": 9, "magnetic_order": "none"}, "notes_on_the_results": {"notes": ["The pair is Hg–Te (2.73 Å), whose exchange takes 2.04 eV.", "The mean distance to the atoms that were nearest to each site goes from 2.73 to 2.88 Å with Te on Hg's site (1 Hg and 1 Te, which end at 2.79 to 2.98 Å) and from 2.73 to 3.05 Å with Hg on Te's site (1 Te and 1 Hg). The only distance that shortens by 0.4 Å or more, to under 3.6 Å, is Hg–Hg, from 3.63 to 3.20 Å. Besides, 1 Te and 2 Hg move by 0.6 to 0.7 Å.", "The crystal's gap in r²SCAN+rVV10 is 0.69 eV, and the swap leaves no level deep in it, and no free electrons or holes. Its filled levels lie up to about 0.1 eV above the valence band.", "A learned potential (PET-OMat) gave DFT its first guess, and found no other low minimum by pushing the atoms around this pair, leaving aside any in which it goes back.", "The remaining notes are on the crystal's structure and ground state.", "The crystal lies 9 meV per atom above another structure of this formula, a measured one (COD 1537778) in space group F-43m."]}, "run_times": {"this_property": ["The learned potential PET-OMat, relaxations of a supercell with an antisite pair (72 atoms, 1 defect position): 44 s on 16 vCPUs (AMD EPYC).", "r²SCAN+rVV10 relaxation in a fixed cell, 2 runs (72 atoms, 12 k-points): 3.5 min (5 steps) and 6.8 min (10 steps) on 16 vCPUs (AMD EPYC).", "r²SCAN+rVV10 single point, 3 runs (72 atoms): from 3.2 min (12 k-points, spin-polarised) to 4.1 min (24 k-points) on 16 vCPUs (AMD EPYC), summing to 11 min.", "r²SCAN+rVV10 single point, 2 runs (6 atoms): 11 s (144 k-points) and 15 s (288 k-points) on 4 vCPUs (AMD EPYC).", "Together these used 5.9 vCPU-hours.", "Its runs, timed or not, include those on the perfect crystal."]}}